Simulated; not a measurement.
{"formula": "MgHg2S3", "space_group": "Imm2", "property": "point defect", "of": {"defect": "Gd on Hg's site"}, "method": {"name": "HSE06 supercell at one k-point, with the atoms held where r²SCAN+rVV10 left them after a search in PBEsol, and corrected for its size, with the 4f electrons of Gd held in the core, as many as Gd³⁺ has", "program": "VASP 6.6.1, with our DFT code for the band gap and the permittivities, and pydefect 0.10.1 for the correction", "known_error": "This sort of defect wasn't checked systematically, but donors' levels deeper than 0.1 eV were 0.3 eV from measured ones on average, and anion vacancies' 0.5 eV; any level at which the 4f shell of Gd gains or loses an electron is missing, and so is any charge that needs one."}, "notes": ["Charges from +1 to −1 were calculated, in a supercell of 48 atoms whose images lie 10.1 Å apart. There, at one mean-value k-point, away from Γ, VASP relaxed ten defect structures with PBEsol, and then, with r²SCAN+rVV10, the best at each charge that the defect held. A relaxation stops, often at its first step in the second functional, once it is predicted to gain under 4 meV more in the first or 8 meV in the second, and that gain is counted. One that runs out of steps may have up to 50 meV left. The size correction (after Kumagai and Oba) uses a static permittivity of 13.0 to 15.6 by axis.", "Only the nearest neighbours are listed, so longer bonds may be left out.", "A shallow level's depth isn't the hybrid's own, since the model takes its mass and permittivity from the study in r²SCAN.", "The remaining notes are on the crystal's structure and ground state.", "Without spin–orbit coupling, a narrow gap in r²SCAN+rVV10 of a compound of Sb, Te, Hg or Tl can be too wide as well as too narrow."], "caution": "Some of these results are doubtful; see the notes after them.", "values": {"host_band_gap_eV": 1.54, "stable_charges": [1, 0], "transition_levels": [{"charges": "+1/0", "above_valence_band_eV": 1.53, "below_conduction_band_eV": 0.01, "kind": "shallow donor"}]}, "structure": {"cell": {"a": 4.125, "b": 12.313, "c": 5.781}, "sites": [["Mg", "2a", 0, 0, 0], ["Hg", "4d", 0, 0.3348, 0.0057], ["S", "2b", 0, 0.5, 0.2739], ["S", "4d", 0, 0.161, 0.2455]], "relaxed_in": "r²SCAN+rVV10", "starting_structure": "a calculated one from the Alexandria database"}, "ground_state": {"method": "r²SCAN+rVV10", "program": "our DFT code", "energy_above_hull_meV_per_atom": 54, "magnetic_order": "none"}, "notes_on_the_results": {"notes": ["VASP then ran HSE06 on two of the defect's structures and on the perfect cell, with the atoms held. Those are the states that were stable in r²SCAN or might become so, and the hybrid hasn't tested any other charge. The valence-band top is the perfect cell's highest level, moved by r²SCAN's step from its k-point to the true top, and the gap of 1.5 eV is HSE06's by our DFT code. These values leave out spin–orbit coupling, which narrows the ground state's gap by 0.02 eV.", "As the Fermi level rises through the gap, the defect's charge goes from +1 to 0. (+1/0) is shallow: no deeper state of its electron was found, and a hydrogen-like model with a calculated band mass of 0.15 free-electron masses binds it by roughly 0.01 eV. No negative state was found to be stable in the gap.", "Counting from the valence-band top, the study from r²SCAN+rVV10's energies, in the same gap, has (+1/0) shallow, about 0.01 eV from the conduction-band bottom by a hydrogen-like model.", "At a charge of +1, it has 4 S at 2.63 Å, where Hg had 4 S at 2.55 Å.", "In HSE06 some of the charge is in a band at a charge of 0, so that state is left out.", "The 4f electrons of Gd are held in the core, so any band edge, level or trapping that they would bring is left out. At a charge of −1 the extra electrons spread widely from each of the search's usual starting structures that settled in PBEsol, whose conduction band lies too low. So three distorted starting structures were relaxed again at a k-point where that band lies 0.56 eV higher. The lowest structure that kept those electrons localised was relaxed in r²SCAN+rVV10 at the usual k-point, and kept them there too.", "These further numbers aren't settled. A state at a charge of 0 isn't counted, since some of the charge is in a band. If it is counted, then by HSE06's own states, at +1 and 0, (+1/0) lies 0.79 eV inside the conduction band. The energy of so spread an electron depends on the cell. At its one k-point, the perfect crystal's lowest empty level lies 1.01 eV above the conduction-band bottom, and the electron gains up to 0.11 eV by exchange with itself.", "Another form of this crystal is 1 meV per atom lower, so this one may be unstable to a distortion that this supercell can't hold."]}, "run_times": {"this_property": ["Our DFT code, r²SCAN single point, 2 runs (6 atoms): 4 s (64 k-points) and 12 s (243 k-points) on 4 vCPUs (Intel Xeon 6975P-C).", "Our DFT code, r²SCAN single point with band energies (6 atoms, 144 k-points, bands at 162 k-points): 7 s on 16 vCPUs (AMD EPYC).", "Our DFT code, r²SCAN single point with band energies (6 atoms, 144 k-points, bands at 4 k-points): 7 s on 4 vCPUs (Intel Xeon Platinum 8488C).", "Our DFT code, HSE06 single point (6 atoms, 135 k-points): 48 s on 16 vCPUs (AMD EPYC).", "Our DFT code, r²SCAN single point with band energies (6 atoms, 135 k-points, bands at 4 k-points): 10 s on 4 vCPUs (AMD EPYC).", "Our DFT code, r²SCAN DFPT Γ-point phonons, permittivity and Born charges with their ground state (6 atoms, 144 k-points, 972-point k-mesh for the density and further k-points of its own for the field's response): 58 s on 16 vCPUs (AMD EPYC).", "pydefect, finite-size charge corrections, 11 runs: 2 to 3 s each on 4 vCPUs (AMD EPYC), summing to 27 s.", "Its runs, timed or not, include those on the perfect crystal, and the semilocal search for the defect's structures."]}}